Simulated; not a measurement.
{"formula": "ZnWO4", "space_group": "P2/c", "property": "the electronic and static permittivities, Born charges and optical vibrations at Γ", "method": {"name": "the dielectric response, starting from the crystal as relaxed in LDA", "program": "our DFT code", "run_in": "LDA", "as_run": ["Our DFT code calculated the response to a field and the vibrations at Γ by perturbation theory in LDA, for the relaxed crystal."], "by_quantity": ["birefringence: LDA, of the electrons alone, at long wavelengths; in size", "refractive index: LDA, of the electrons alone, at long wavelengths"], "in_general": "Perturbation theory gives the electronic permittivity and, except in most magnets, the Born charges. Where it can't take the ground state's functional, another stands in. Harmonic vibrations give the ions' part. Against measurements, r²SCAN's electronic permittivity was typically 5% off (HSE06's 2%), at worst 31% high or 66% low, and the top frequency 3%. Across 120 crystals, r²SCAN's static permittivity was typically 4% off below 20, and 21% above. Our DFT code gives the electrons' response and force constants. A repeat uses VASP. Our own scripts take slopes where runs give only forces or Berry phases, impose symmetry and sum rules, find the modes, and apply Gonze and Lee's formulas."}, "notes": ["Our DFT code calculated the response to a field and the vibrations at Γ by perturbation theory in LDA, for the relaxed crystal."], "structure": {"cell": {"a": 4.606, "b": 5.642, "c": 4.867, "beta": 90.37}, "sites": [["Zn", "2e", 0, 0.1755, 0.25], ["W", "2f", 0.5, 0.6817, 0.25], ["O", "4g", 0.2409, 0.1219, 0.5962], ["O", "4g", 0.2814, 0.394, 0.0672]], "relaxed_in": "LDA", "starting_structure": "a measured one from the Crystallography Open Database"}, "values": {"electronic_permittivity": 5.54, "static_permittivity": 17.9, "refractive_index": 2.353, "birefringence": 0.162, "lowest_optical_vibration_at_Γ_in_cm⁻¹": 95, "highest_vibration_at_Γ_without_the_longitudinal_shift_in_cm⁻¹": 897, "highest_vibration_at_Γ_with_the_longitudinal_shift_in_cm⁻¹": 897}, "notes_on_the_results": {"notes": ["Electronic permittivity ε∞, with the ions held: 5.24 along b, and from 5.36 to 6.01 in the plane of a and c, with a mean of 5.54. Well below the gap and above the vibrations, the mean gives a refractive index of 2.353, and the birefringence is 0.162.", "Born charges in e, as means over directions: Zn +2.86 (principal values +2.60, +2.64 and +3.35), W +6.27 (principal values +5.17, +5.96 and +7.68), O1 −2.18 (principal values −4.12, −1.40 and −1.01), O2 −2.39 (principal values −3.89, −2.27 and −0.99).", "Static permittivity, with the ions free and the cell held: 14.4 along b, and from 17.4 to 22.0 in the plane of a and c, with a mean of 17.9. Of the 12.4 that the ions add to the mean, 2.22 comes from the vibration at 262 cm⁻¹ (kinetic energy 85% O), 2.01 from that at 239 cm⁻¹ (86% O and 14% W) and 1.57 from that at 148 cm⁻¹ (50% Zn, 37% O and 12% W). The polar vibrations' mean frequency, weighted by what each adds and taken over inverse squares, is 228 cm⁻¹.", "Optical vibrations at Γ, without the longitudinal shift, run from 95 to 897 cm⁻¹, and number 33. The lowest one's kinetic energy is 79% W and 15% Zn, and the highest one's 97% O. With the field that a long polar wave brings, the polar vibrations reach 888 cm⁻¹ at most, so the highest frequency is still the 897 of one that isn't polar."]}, "run_times": {"this_calculation": ["Our DFT code, LDA DFPT Γ-point phonons, permittivity and Born charges with their ground state (12 atoms, 108 k-points, 144-point k-mesh for the field's response in a reduced basis): 1.9 min on 16 vCPUs (Intel Xeon)."]}}